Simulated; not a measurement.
{"material": "amorphous Si₉₂La₈ oxide", "family": "silicate glasses and oxynitrides", "design": {"base": "Si", "second": "La", "second_percent": 8, "third": null, "third_percent": 0, "fourth": null, "fourth_percent": 0, "nitrogen": 0}, "nominal_atomic_percent": {"La": 2.7, "O": 66.22, "Si": 31.08}, "method": "One cell of this glass, which learned potentials quenched from the melt and DFT then relaxed. One cell's values scatter about the glass's. Springs kept the hot anions from pairing. So fast a quench leaves more disorder than a real glass has, and the composition may really crystallise or unmix. VASP then calculated the cells in r²SCAN+rVV10 at one k-point, without spin. A cell counts as relaxed if no force is over 0.15 eV/Å. A learned potential proposes how the ions follow a strain or a field, and directions in which it slides are pinned. That can leave one cell's modulus a fifth too high. The moduli are Voigt's averages, an upper bound. Neighbours are counted within 1.32 times the cation's usual distance to its three nearest anions, and their means are over the cations. The mean bond length averages each kind of bond's median. The formation energy is from the elements' crystals and molecules, whose runs had their own cutoff and k-meshes, with no correction. The electrons' responses are plain r²SCAN's. The spectrum is of independent electrons on a finer mesh, with the empty bands raised by HSE06's shift. Tauc's line is fitted where α is 30,000 to 200,000 per cm, and no gap is given where it ends well below the cells' lowest transitions. The index is at 633 nm, from ε∞ in a finite field, with that spectrum's dispersion.", "check_against_measurements": {"summary": "Against measurements on dense films and bulk glasses of oxides and oxynitrides, this method's mean error, and its root-mean-square error in a change, were: density 1% low and 5% (45 cases); Young's modulus 18% low and 21% (29 cases); index 1% high and 3% (34 cases); dielectric constant κ 3% low and 37% (76 cases); Tauc gap 13% low and 23% (31 cases, and 1 with no value). Over amorphous materials of all sorts, they were 1% high and 2% for 50 bond lengths, and 1% high and 13% for 53 coordination numbers. No formation energy or thermal conductivity was compared.", "properties": {"density": {"bar": "met", "least_change_taken_as_resolved": "12%"}, "Young's modulus": {"bar": "missed, with an error in a change of 21% (23% among films), against a bar of 11% and 64% for predicting no change", "least_change_taken_as_resolved": "26%"}, "refractive index": {"bar": "missed, with an error in a change of 4.1% among films, against a bar of 3.5% and 19% for predicting no change", "least_change_taken_as_resolved": "7%"}, "dielectric constant κ": {"bar": "missed, with an error in a change of 37% (45% among films), against a bar of 15% and 90% for predicting no change", "least_change_taken_as_resolved": "57%"}, "Tauc gap": {"bar": "missed, with an error in a change of 23%, against a bar of 9% and 39% for predicting no change", "least_change_taken_as_resolved": "26%"}, "mean bond length": {"bar": "missed, with an error in a change of 2.7% among films, against a bar of 2% and 22% for predicting no change", "least_change_taken_as_resolved": "4%"}, "mean coordination number": {"bar": "missed, with an error in a change of 13% (15% among films), against a bar of 10% and 69% for predicting no change", "least_change_taken_as_resolved": "17%"}}}, "atoms_in_the_cell": {"La": 2, "O": 65, "Si": 31}, "density_g_per_cm3": 2.686, "youngs_modulus_gpa": 71.651, "mean_coordination": 4.061, "mean_bond_length_angstrom": 1.676, "formation_energy_ev_per_atom": -3.01, "static_dielectric_constant": 5.137, "refractive_index": 1.54, "tauc_gap_ev": 6.767, "bulk_modulus_gpa": 48.838, "shear_modulus_gpa": 28.535, "electronic_dielectric_constant": 2.348, "hse06_gap_between_levels_at_gamma_ev": 6.526, "failures": [], "structure_from_the_learned_potential": {"cubic_cell_side_angstrom": 11.089, "positions_angstrom": {"La": [[7.784, 0.817, 5.81], [9.62, 8.482, 6.493]], "O": [[0.414, 6.912, 7.847], [0.826, 11.043, 8.414], [7.627, 10.156, 9.197], [4.023, 1.265, 3.07], [5.078, 10.245, 9.652], [3.767, 2.775, 0.925], [0.23, 3.626, 3.988], [1.625, 5.974, 1.785], [9.958, 5.881, 3.978], [3.201, 6.682, 3.935], [0.961, 1.764, 0.815], [5.329, 1.768, 10.266], [5.534, 3.378, 2.787], [2.771, 6.847, 6.433], [4.325, 0.891, 5.558], [3.859, 3.95, 9.627], [8.319, 8.71, 0.236], [5.393, 10.987, 1.076], [9.38, 4.089, 5.738], [0.373, 6.717, 10.611], [7.526, 9.041, 5.636], [3.13, 0.386, 10.742], [7.427, 2.362, 4.268], [1.015, 1.22, 4.042], [5.931, 10.41, 7.065], [2.441, 6.08, 9.099], [0.764, 4.221, 0.03], [0.697, 5.333, 5.823], [1.63, 2.293, 9.551], [9.198, 4.13, 8.259], [10.183, 2.436, 9.949], [5.714, 4.329, 0.25], [8.661, 1.568, 7.755], [4.955, 8.069, 5.583], [7.673, 10.819, 2.471], [10.073, 5.498, 1.405], [7.923, 4.602, 2.769], [5.534, 10.448, 3.774], [2.285, 10.886, 1.948], [2.764, 1.406, 7.512], [4.684, 6.465, 10.22], [0.726, 10.468, 11.021], [9.865, 11.004, 5.099], [4.812, 5.53, 7.844], [7.831, 2.216, 1.674], [6.193, 8.262, 7.973], [6.795, 6.584, 0.623], [0.467, 7.977, 5.538], [1.515, 8.656, 9.315], [0.439, 9.853, 3.403], [10.041, 9.521, 9.448], [4.269, 6.268, 1.642], [4.913, 5.438, 5.365], [8.436, 7.241, 2.473], [2.453, 8.357, 2.206], [6.277, 8.694, 1.968], [2.663, 3.387, 3.08], [2.418, 2.872, 5.494], [2.992, 10.077, 4.218], [4.75, 3.122, 6.732], [8.876, 0.184, 0.191], [8.776, 6.447, 6.879], [0.078, 2.312, 7.511], [6.996, 4.43, 6.78], [9.981, 0.811, 2.567]], "Si": [[3.93, 5.509, 9.17], [4.152, 0.111, 4.168], [9.062, 5.753, 2.644], [10.606, 4.731, 4.913], [10.822, 0.193, 3.835], [8.567, 4.867, 6.944], [9.739, 2.589, 8.348], [0.545, 9.923, 9.535], [0.535, 2.718, 10.656], [6.179, 10.262, 2.297], [1.798, 0.396, 0.576], [5.409, 4.605, 6.667], [1.992, 9.702, 2.982], [4.051, 2.766, 2.512], [7.18, 3.142, 2.899], [8.732, 9.942, 10.364], [3.568, 2.108, 6.32], [1.191, 7.065, 9.263], [4.734, 0.311, 10.736], [1.57, 2.747, 4.118], [5.356, 5.91, 0.483], [6.18, 9.788, 8.592], [4.702, 3.186, 10.769], [3.977, 6.772, 5.342], [8.627, 0.794, 1.695], [6.137, 8.823, 6.391], [0.439, 5.622, 0.729], [1.31, 1.5, 8.187], [2.898, 6.799, 2.362], [7.491, 7.843, 1.324], [1.146, 6.792, 6.347]]}}, "structure_relaxed_by_dft": {"cubic_cell_side_angstrom": 11.06, "positions_angstrom": {"La": [[7.761, 0.791, 5.789], [9.621, 8.49, 6.506]], "O": [[0.426, 6.915, 7.815], [0.822, 11.04, 8.417], [7.605, 10.105, 9.168], [4.007, 1.284, 3.121], [5.065, 10.159, 9.666], [3.783, 2.715, 0.91], [0.221, 3.604, 3.976], [1.6, 5.971, 1.778], [9.943, 5.873, 3.981], [3.182, 6.663, 3.914], [0.966, 1.775, 0.833], [5.318, 1.737, 10.187], [5.513, 3.394, 2.773], [2.78, 6.844, 6.413], [4.313, 0.843, 5.586], [3.845, 3.935, 9.595], [8.312, 8.672, 0.238], [5.361, 11.002, 1.089], [9.368, 4.079, 5.743], [0.354, 6.733, 10.579], [7.523, 9.051, 5.647], [3.106, 0.376, 10.684], [7.388, 2.344, 4.259], [1.021, 1.2, 4.026], [5.889, 10.365, 7.066], [2.431, 6.07, 9.093], [0.725, 4.232, 0.033], [0.722, 5.313, 5.808], [1.627, 2.324, 9.541], [9.163, 4.122, 8.264], [10.148, 2.41, 9.94], [5.713, 4.292, 0.229], [8.629, 1.545, 7.747], [4.966, 8.044, 5.538], [7.65, 10.785, 2.462], [10.014, 5.53, 1.401], [7.897, 4.601, 2.787], [5.511, 10.409, 3.769], [2.325, 10.869, 1.945], [2.756, 1.425, 7.51], [4.693, 6.443, 10.182], [0.713, 10.445, 11.023], [9.852, 10.96, 5.087], [4.781, 5.514, 7.8], [7.797, 2.219, 1.665], [6.177, 8.204, 7.951], [6.795, 6.544, 0.63], [0.473, 7.966, 5.505], [1.532, 8.654, 9.29], [0.431, 9.82, 3.332], [10.023, 9.492, 9.423], [4.255, 6.216, 1.625], [4.904, 5.411, 5.324], [8.385, 7.249, 2.509], [2.484, 8.34, 2.163], [6.228, 8.68, 1.918], [2.638, 3.391, 3.031], [2.44, 2.854, 5.45], [2.969, 10.029, 4.217], [4.761, 3.102, 6.706], [8.844, 0.185, 0.184], [8.776, 6.443, 6.87], [0.068, 2.328, 7.499], [6.985, 4.443, 6.763], [9.951, 0.824, 2.559]], "Si": [[3.92, 5.495, 9.138], [4.13, 0.096, 4.18], [9.024, 5.762, 2.662], [10.588, 4.716, 4.907], [10.798, 0.181, 3.81], [8.554, 4.865, 6.942], [9.698, 2.577, 8.343], [0.551, 9.912, 9.529], [0.523, 2.723, 10.647], [6.149, 10.241, 2.287], [1.801, 0.406, 0.585], [5.401, 4.591, 6.634], [1.996, 9.669, 2.954], [4.04, 2.76, 2.503], [7.153, 3.143, 2.896], [8.711, 9.91, 10.337], [3.57, 2.092, 6.307], [1.19, 7.065, 9.238], [4.712, 0.299, 10.701], [1.569, 2.732, 4.085], [5.357, 5.87, 0.472], [6.152, 9.726, 8.583], [4.7, 3.153, 10.715], [3.976, 6.753, 5.31], [8.597, 0.799, 1.688], [6.126, 8.792, 6.378], [0.408, 5.636, 0.727], [1.305, 1.524, 8.181], [2.894, 6.773, 2.338], [7.464, 7.822, 1.323], [1.157, 6.782, 6.316]]}}, "run_times": ["melt and quench on the learned potential PET-MAD-S 1.6 (with VASP's single points, to correct its pressure), 4 runs (98 to 100 atoms): 4,384 to 7,411 s each on 4 vCPUs (AMD EPYC, Intel Xeon).", "r²SCAN+rVV10 relaxation in VASP, 6 runs (98 to 101 atoms): 247 to 999 s each on 16 vCPUs (AMD EPYC, Intel Xeon).", "r²SCAN response to a field in VASP, 4 runs (98 to 101 atoms): 1,118 to 1,683 s each on 16 vCPUs (AMD EPYC, Intel Xeon).", "r²SCAN response to a field in VASP (again, by damped steps, as the Born charges had missed their sum rule), 2 runs (98 to 100 atoms): 1,205 to 2,065 s each on 16 vCPUs (AMD EPYC).", "r²SCAN+rVV10 force constants in VASP, 4 runs (98 to 101 atoms): 522 to 1,329 s each on 16 vCPUs (AMD EPYC, Intel Xeon).", "r²SCAN+rVV10 elastic constants in VASP, 6 runs (98 to 101 atoms): 887 to 1,448 s each on 16 vCPUs (AMD EPYC, Intel Xeon).", "HSE06 levels in VASP, 4 runs (98 to 101 atoms): 128 to 227 s each on 16 vCPUs (AMD EPYC, Intel Xeon).", "r²SCAN optical spectrum in VASP, 4 runs (98 to 101 atoms): 382 to 716 s each on 16 vCPUs (Intel Xeon).", "melt and quench on the learned potential PET-MAD-S 1.6, 2 runs (101 atoms): 4,483 to 4,592 s each on 4 vCPUs (AMD EPYC)."]}